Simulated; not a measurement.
{"formula": "TiTaInC", "space_group": "P-6m2", "property": "orbital make-up of the electronic states", "method": {"name": "r²SCAN, with Löwdin's projections of the states", "program": "our DFT code", "known_error": "In our tests on 61 crystals, our DFT code and VASP agreed within 0.05 eV on a centre and 1 point on a share nine times in ten, but another choice of orbitals often changes a share by 10 to 60% of itself, and typically moves a centre by 0.1 eV, or by 0.3 for an early metal's d and 0.7 for a metal's p."}, "notes": ["Our DFT code projects the states on free atoms' orbitals, made orthogonal by Löwdin's method, and our own script averages over energy, so counts and shares are approximate.", "A shell's centre is the mean energy of the middle 80% of its filled states, over all its element's atoms, and its marks are the means around their 10% and 90% points. Its count includes its share of the bonds, so a formally empty shell has one too.", "Energies are from the Fermi level, and states are counted down to −17 eV. A shell may have gaps between its marks, so its centre is a mean and needn't be a level. Weight in a distant band can pull a mark far out, and the centre too.", "Densities of states are of both spins, and are converged to about 5%, except beside narrow peaks and in dips. Those at the Fermi level are averaged over about 0.1 eV, so beside a steep edge they take in its tail.", "The rest of the states lies in shells that aren't named, such as most elements' outer s, or in no orbital, as between the atoms. Most metals' empty p shells aren't projected on, so their neighbours' counts and shares take in part of that weight.", "These states are calculated without spin–orbit coupling, which would split In 5p and Ta 5d."], "values": {"filled_shells": {"Ti 3d": {"electrons_per_atom": 2.8, "centre_eV": -2.55, "lower_mark_eV": -6.8, "upper_mark_eV": -0.5}, "Ta 5d": {"electrons_per_atom": 3.9, "centre_eV": -3.21, "lower_mark_eV": null, "upper_mark_eV": -0.8}, "In 5s": {"electrons_per_atom": 1.1, "centre_eV": -5.95, "lower_mark_eV": -9.1, "upper_mark_eV": -2.4}, "In 5p": {"electrons_per_atom": 2.3, "centre_eV": -3.4, "lower_mark_eV": null, "upper_mark_eV": -1.2}, "C 2p": {"electrons_per_atom": 3.3, "centre_eV": -4.39, "lower_mark_eV": -6.0, "upper_mark_eV": -3.0}}, "states_at_the_fermi_level_per_eV_per_atom": 0.35, "mean_states_per_eV_per_atom_in_ranges_from_the_fermi_level": {"−1.5 to 0 eV": 0.42, "−0.3 to 0 eV": 0.32, "0 to 0.3 eV": 0.28, "0 to 1.5 eV": 0.55}, "shares_at_the_fermi_level_percent": {"Ti 3d": 51, "Ta 5d": 35, "In 5p": 8, "C 2p": 2, "In 5s": 1, "the rest": 4}, "states_at_the_fermi_level_per_eV_per_atom_of_its_element": {"Ti 3d": 0.71, "Ta 5d": 0.48, "In 5s": 0.01, "In 5p": 0.11, "C 2p": 0.03}}, "structure": {"cell": {"a": 3.118, "c": 14.391}, "sites": [["Ti", "2g", 0, 0, 0.3327], ["Ta", "2h", "1/3", "2/3", 0.1687], ["In", "1a", 0, 0, 0], ["In", "1d", "1/3", "2/3", 0.5], ["C", "2i", "2/3", "1/3", 0.2557]], "relaxed_in": "r²SCAN", "starting_structure": "a calculated one from the Open Quantum Materials Database"}, "ground_state": {"method": "r²SCAN", "program": "our DFT code", "energy_above_hull_meV_per_atom": 0, "magnetic_order": "none"}, "notes_on_the_results": {"notes": ["Part of Ta 5d lies far down, among the s bands, which pull its lower mark down to −8.1 eV, so that isn't given as a value.", "Part of In 5p lies far down, among the s bands, which pull its lower mark down to −7.8 eV, so that isn't given as a value.", "Within 1.5 eV of the Fermi level the density of states, per eV and atom and averaged over about 0.1 eV, is highest (0.98) at +1.45 eV. Within 1.5 eV of the Fermi level it is lowest (0.26) at −0.25 eV."]}, "run_times": {"this_property": ["Our DFT code, r²SCAN single point with density of states (8 atoms, 507 k-points, 2,880-point k-mesh for the density of states): 60 s on 4 vCPUs (AMD EPYC)."]}}